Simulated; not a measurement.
{"formula": "CaPd4Ag8", "space_group": "I4/mmm", "property": "Bader charges", "method": {"name": "r²SCAN, with Bader's analysis of the density", "program": "our DFT code", "known_error": "In our tests on over 100 crystals, our DFT code's and VASP's mean charges of an element differed by 0.01 e in the median, and by about 0.3 e at most, in perchlorates, where our DFT code's match a calculation with all the electrons."}, "notes": ["Sites are numbered by element in the order of the structure's list, and are given only where an element's atoms differ by 0.05 e or more.", "A Bader charge is not an oxidation state: in a salt it's usually smaller, and in an alloy it also counts how the atoms share the space.", "Our own script averages the atoms' charges, and gives any maximum of the density on a bond between two like atoms of a non-metal or metalloid to those atoms.", "Electrons between the atoms, as in an electride, count as an atom's unless the density has a maximum there."], "values": {"mean_charges_e": {"Ca": 1.49, "Pd": -0.32, "Ag": -0.02}, "charges_of_unlike_sites_e": {"Ag1": 0.03, "Ag2": -0.08}, "mean_basin_volumes_Å3": {"Ca": 14.6, "Pd": 17.8, "Ag": 18.6}}, "structure": {"cell": {"a": 9.288, "c": 5.437}, "sites": [["Ca", "2a", 0, 0, 0], ["Pd", "8f", 0.25, 0.25, 0.25], ["Ag", "8i", 0.3472, 0, 0], ["Ag", "8j", 0.2806, 0.5, 0]], "relaxed_in": "r²SCAN", "starting_structure": "a calculated one from the Alexandria database"}, "ground_state": {"method": "r²SCAN", "program": "our DFT code", "energy_above_hull_meV_per_atom": 48, "magnetic_order": "none"}, "run_times": {"this_property": ["Our DFT code, r²SCAN single point with Bader charges (13 atoms, 384 k-points): 53 s on 4 vCPUs (Intel Xeon)."]}}